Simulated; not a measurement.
{"formula": "Hf4GaC2Sb", "space_group": "P-6m2", "property": "Bader charges", "method": {"name": "r²SCAN, with Bader's analysis of the density", "program": "our DFT code", "known_error": "In our tests on over 100 crystals, our DFT code's and VASP's mean charges of an element differed by 0.01 e in the median, and by about 0.3 e at most, in perchlorates, where our DFT code's match a calculation with all the electrons."}, "notes": ["A Bader charge is not an oxidation state: in a salt it's usually smaller, and in an alloy it also counts how the atoms share the space.", "Our own script averages the atoms' charges, and gives any maximum of the density on a bond between two like atoms of a non-metal or metalloid to those atoms.", "Electrons between the atoms, as in an electride, count as an atom's unless the density has a maximum there.", "The values leave out spin–orbit coupling."], "structure": {"cell": {"a": 3.336, "c": 13.896}, "sites": [["Hf", "2g", 0, 0, 0.3354], ["Hf", "2h", "1/3", "2/3", 0.1591], ["Ga", "1a", 0, 0, 0], ["C", "2i", "2/3", "1/3", 0.2476], ["Sb", "1d", "1/3", "2/3", 0.5]], "relaxed_in": "r²SCAN", "starting_structure": "a calculated one from the Open Quantum Materials Database"}, "values": {"mean_charges_e": {"Hf": 1.68, "Ga": -1.1, "C": -2.27, "Sb": -1.05}, "mean_basin_volumes_Å3": {"Hf": 13.6, "Ga": 24.2, "C": 14.3, "Sb": 26.9}}, "ground_state": {"method": "r²SCAN", "program": "our DFT code", "energy_above_hull_meV_per_atom": 47, "magnetic_order": "none"}, "run_times": {"this_property": ["Our DFT code, r²SCAN single point with Bader charges (8 atoms, 900 k-points): 47 s on 4 vCPUs (AMD EPYC)."]}}